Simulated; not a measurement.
{"formula": "LaN", "space_group": "Fm-3m", "property": "relaxed structure and ground state", "method": {"name": "r²SCAN", "program": "ABINIT 10.8.3", "in_general": "The crystal is relaxed with density functional theory in ABINIT, a plane-wave PAW code, using r²SCAN, a meta-GGA functional, with spin. DFT starts from a learned potential's guess (PET-MAD or PET-OMat) where that lies near the starting structure, and from the starting structure too where the guess goes far. A few collinear magnetic orders are tried wherever a moment survives, and the relaxation keeps the starting symmetry unless such an order lowers it. All this is at 0 K, for perfectly ordered crystals, without zero-point energy, spin–orbit coupling, a Hubbard U or long-range dispersion forces. ABINIT's PAW files are the JTH set, which was made with PBE.", "caveats": ["With this program's PAW files, the formation energies of some oxides, nitrides and fluorides lay 0.04 to 0.07 eV per atom from another program's in tests."]}, "values": {"volume_Å3_per_atom": 18.77, "density_g_per_cm3": 6.76, "formation_energy_eV_per_atom": -1.486, "band_gap_eV": 0.21, "least_direct_gap_eV": 0.21, "magnetic_order": "none"}, "structure": {"cell": {"a": 5.315}, "sites": [["La", "4a", 0, 0, 0], ["N", "4b", 0.5, 0.5, 0.5]], "relaxed_in": "r²SCAN", "starting_structure": "a measured one from the Crystallography Open Database", "before_relaxation": {"space_group": "Fm-3m", "cell": {"a": 5.29}, "sites": [["La", "4a", 0, 0, 0], ["N", "4b", 0.5, 0.5, 0.5]]}}, "measured": ["Measured at an unlisted temperature: a = 5.290 Å (Monatshefte für Chemie 111, 1185, 1980; COD 1537959). The relaxed volume is 1.4% larger."], "notes_on_the_results": {"notes": ["Relaxed LaN: space group Fm-3m, 2 atoms in the primitive cell, 18.77 Å³ per atom, 6.76 g/cm³", "Neighbours: La has 6 N at 2.66 Å and 12 La at 3.76 Å [LaN₆ octahedron]. N has 6 La at 2.66 Å.", "Formation energy: −1.486 eV per atom, from double hcp La (space group P6_3/mmc) and N₂ molecules.", "Magnetism: no moments survive from a start with parallel spins.", "Band gap (r²SCAN): 0.21 eV, direct, at X."]}, "run_times": {"this_calculation": ["ABINIT, r²SCAN single point, 3 runs (2 atoms): from 26 s (8×8×8 k-mesh) to 41 s (5×5×5 k-mesh, spin-polarised, light settings) on 16 vCPUs, summing to 98 s.", "The learned potential PET-OMat, finite-difference Hessian to precondition DFT's relaxation (2 atoms): 8 s on 4 vCPUs (Intel Xeon).", "ABINIT, r²SCAN relaxation (2 atoms, 7×7×7 k-mesh, 3 steps): 60 s on 16 vCPUs (AMD EPYC).", "ABINIT, r²SCAN single point with band energies (2 atoms, 8×8×8 k-mesh, bands at 111 k-points): 41 s on 16 vCPUs (Intel Xeon).", "Together these used 54 vCPU-minutes."]}}